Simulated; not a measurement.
{"formula": "KInPuCl5", "space_group": "P-1", "property": "relaxed structure and formation energy", "method": {"name": "r²SCAN+rVV10", "program": "dft", "known_error": "On compounds of Pa to Cm in our tests, with or without rVV10, it missed over 50 measured formation enthalpies by 0.07 to 0.08 eV per atom and 147 volumes by 2.2% on average."}, "notes": ["A learned potential took the relaxation's first steps, and DFT finished it. No distortion of lower symmetry was looked for, except any that an order of spins or orbitals brings, so the crystal may be unstable against one.", "The values with spin–orbit coupling rest on a further run, with no atom moved and the spins started along c. All the others leave it out. With Pa to Cm we haven't tested the coupling's effect on the formation energy against measurement, and it can differ much between functionals and between programs.", "The hull is built from a list of measured and predicted phases of these elements, in the same method. Most of those were relaxed by a learned potential and then loosely by DFT, which in a few left the potential's cell as it was.", "In our tests the cohesive energies of Th to Cm missed by up to 1 eV per atom.", "The density takes Pu's mass number as 244.", "A label such as Pu1 counts that element's sites, in the structure's order.", "The formation energy is relative to bcc K, fcc In, distorted δ-Pu (not its usual form, antiferromagnetic in r²SCAN+rVV10, unlike the real metal) and Cl₂ molecules.", "Our list of phases has no other structure of this formula, so none was compared.", "A partly filled 5f shell has several states in r²SCAN, and a calculation can end in one that is up to 0.1 eV per atom above the lowest, with another gap and another ranking of the magnetic orders.", "The moments on plutonium are the spins alone, without the orbital moment, which opposes the spin and is usually as large or larger. The real moments on plutonium, and their order, may be quite different, or they may vanish. With five 5f electrons plutonium's real moment is about 1 μB at most, and with six it is zero, so a larger spin here doesn't mean a larger real moment.", "Plutonium has no stable isotope, so this crystal is radioactive.", "With spin–orbit coupling a gap in r²SCAN+rVV10 is usually too narrow, so it needn't be nearer the real one than the gap without.", "r²SCAN+rVV10 can choose the wrong magnetic order, or give one to a crystal that really has none."], "caution": "Some of these results are doubtful; see the notes after them.", "structure": {"cell": {"a": 7.208, "b": 7.245, "c": 10.954, "alpha": 112.97, "beta": 90.34, "gamma": 107.76}, "sites": [["K", "2i", 0.3267, 0.6902, 0.1709], ["In", "2i", 0.3161, 0.6776, 0.689], ["Pu", "1a", 0, 0, 0], ["Pu", "1b", 0, 0, 0.5], ["Cl", "2i", 0.1038, 0.6509, 0.4147], ["Cl", "2i", 0.1069, 0.65, 0.9117], ["Cl", "2i", 0.082, 0.0368, 0.2602], ["Cl", "2i", 0.3755, 0.2419, 0.03], ["Cl", "2i", 0.3692, 0.2716, 0.6085]], "relaxed_in": "r²SCAN+rVV10", "before_relaxation": {"source": "a calculated one from the Alexandria database", "space_group": "P-1", "cell": {"a": 7.456, "b": 8.317, "c": 10.615, "alpha": 109.95, "beta": 90.18, "gamma": 113.24}, "sites": [["K", "2i", 0.297, 0.6564, 0.1571], ["In", "2i", 0.3313, 0.6255, 0.6654], ["Pu", "1a", 0, 0, 0], ["Pu", "1b", 0, 0, 0.5], ["Cl", "2i", 0.0865, 0.6995, 0.4443], ["Cl", "2i", 0.1094, 0.7088, 0.9028], ["Cl", "2i", 0.1161, 0.0026, 0.251], ["Cl", "2i", 0.3667, 0.2656, 0.0314], ["Cl", "2i", 0.3737, 0.258, 0.6119]]}}, "values": {"formation_energy_eV_per_atom": -2.044, "energy_above_hull_meV_per_atom": 70, "cohesive_energy_eV_per_atom": 3.77, "band_gap_eV": 1.01, "gap_is_direct": true, "least_direct_gap_eV": 1.01, "density_g_per_cm3": 3.85, "volume_Å3_per_atom": 31.03, "magnetic_order": "ferromagnetic", "kind_of_order_is_decided_in_this_method": false, "net_moment_μB_per_formula_unit": 5.0, "formation_energy_with_spin_orbit_eV_per_atom": -2.028, "band_gap_with_spin_orbit_eV": 0.86, "dimensions_of_bonding": 3, "is_polar": false, "nearest_neighbours_Å": {"Pu–Cl": 2.67, "In–Cl": 2.87, "K–Cl": 3.11}, "neighbours": {"K": "7 Cl at 3.11 to 3.34 Å", "In": "4 Cl at 2.87 to 3.27 Å [InCl₄, all to one side, with angles of 65 to 123°; 1 more Cl at 3.53 Å]", "Pu1 and Pu2": "6 Cl at 2.67 to 2.80 Å [PuCl₆ octahedron, angles 85 to 95°]", "Cl1": "1 Pu at 2.67 Å, 2 In at 3.09 and 3.27 Å and 1 K at 3.19 Å", "Cl2": "1 Pu at 2.69 Å, 1 In at 2.92 Å and 2 K at 3.11 and 3.19 Å", "Cl3": "2 Pu at 2.79 and 2.80 Å (157° apart) and 1 K at 3.34 Å", "Cl4": "1 Pu at 2.67 Å and 2 K at 3.14 and 3.15 Å", "Cl5": "1 Pu at 2.70 Å, 1 In at 2.87 Å and 1 K at 3.13 Å"}, "lowest_mixture_of_other_formulas": [{"formula": "In2PuCl5", "space_group": "Pnma", "share_of_atoms": 0.5, "formation_energy_eV_per_atom": -1.768, "structure_is_from": "Alexandria"}, {"formula": "K2PuCl5", "space_group": "Pnma", "share_of_atoms": 0.5, "formation_energy_eV_per_atom": -2.459, "structure_is_from": "the Materials Project"}], "energy_above_that_mixture_meV_per_atom": 70}, "notes_on_the_results": {"notes": ["The crystal's relaxation moved far from the starting structure.", "Through its 4 Cl, In shares edges with 1 In and 1 Pu, and corners with 2 Pu. Through its 6 Cl, Pu1 shares corners with 2 In and 2 Pu (Pu–Cl–Pu 157°). Through its 6 Cl, Pu2 shares edges with 2 In, and corners with 2 In and 2 Pu (Pu–Cl–Pu 157°). That count leaves out K.", "The magnetic order is undecided, since the lowest states are too close to rank with confidence.", "The magnetic order is in doubt, since the runs that ranked the orders may have filled the orbitals differently.", "The band gap is direct, at the zone-boundary point k = (0, 0.5, 0). Both edges of the gap belong to the majority spin. The valence bands are as high at Γ, to within 0.01 eV. r²SCAN puts the filled 5f levels of plutonium too high and the empty ones too low, so the real gap may be much wider than r²SCAN's, as it was by 1.5 to 2 eV in our tests of three dioxides. Here k is in the reciprocal axes of the conventional cell."]}, "run_times": {"relaxation_and_ground_state": ["The learned potential PET-OMat, first guess at the structure, which DFT may not use (16 atoms): 11 s on 4 vCPUs (AMD EPYC).", "r²SCAN+rVV10 single point, 26 runs (spin-polarised): from 39 s (16 atoms, 18 k-points, light settings) to 8.2 min (16 atoms, 80 k-points) on 16 vCPUs (Intel Xeon), summing to 62 min.", "r²SCAN+rVV10 single point, 2 runs (32 atoms, 40 k-points, spin-polarised): 8.0 to 9.0 min each on 32 vCPUs (Intel Xeon).", "r²SCAN+rVV10 relaxation, 4 runs (spin-polarised): from 3.9 min (16 atoms, 24 k-points, 2 steps) to 17 min (16 atoms, 18 k-points, 21 steps) on 16 vCPUs (Intel Xeon), summing to 36 min.", "r²SCAN+rVV10 relaxation (32 atoms, 12 k-points, spin-polarised, 2 steps): 4.2 min on 32 vCPUs (Intel Xeon).", "r²SCAN+rVV10 relaxation, with its SCF unconverged, 2 runs (16 atoms, 24 k-points, spin-polarised): 2.6 to 3.4 min each on 16 vCPUs (Intel Xeon).", "r²SCAN+rVV10 single point, with its SCF unconverged (32 atoms, 9 k-points, spin-polarised, light settings): 3.1 min on 16 vCPUs (Intel Xeon).", "r²SCAN+rVV10 single point with band energies, 3 runs (16 atoms, spin-polarised): from 4.2 min (18 k-points, bands at 17 k-points) to 9.9 min (80 k-points, bands at 31 k-points) on 16 vCPUs (Intel Xeon), summing to 22 min.", "r²SCAN+rVV10+SOC single point with band energies, 2 runs (16 atoms, 18 k-points): 22 min (bands at 17 k-points) and 34 min (with a search for the band edges over many further k-points) on 16 vCPUs (Intel Xeon).", "Together these used 61 vCPU-hours."]}}